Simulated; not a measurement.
{"material": "amorphous Ge₅₀Si₁₁S₃₉", "nominal_atomic_percent": {"Ge": 50.0, "S": 39.0, "Si": 11.0}, "how_its_cells_were_made": "A learned potential (a NEP) cooled 6 melts of about 100 atoms (starting temperature 1200 K) at 0.7 K/ps, under 0.3 GPa, and another, PET-MAD, annealed them. VASP, in r²SCAN+rVV10 without spin, then relaxed each glass's atoms and volume at 0 K. The melts were cooled under a load, which was chosen to bring six trial glasses near their measured densities. So fast a quench leaves more disorder than a real glass has, and the composition may really crystallise or unmix.", "cell": "Number 4 of 6. One cell's values scatter about the glass's.", "atoms_in_the_cell": {"Ge": 50, "S": 39, "Si": 11}, "structure": {"method": "A learned potential's quench, last relaxed in r²SCAN+rVV10 by our DFT code.", "cubic_cell_side_angstrom": 13.425, "positions_angstrom": {"Ge": [[1.3, 12.11, 5.78], [12.36, 10.78, 11.0], [0.35, 9.01, 2.86], [7.25, 10.04, 1.06], [10.13, 11.53, 11.88], [5.21, 7.02, 8.08], [12.34, 6.9, 10.26], [2.72, 7.12, 8.07], [3.69, 10.31, 8.66], [7.38, 6.91, 3.97], [4.84, 6.82, 4.0], [5.04, 13.3, 9.66], [10.79, 5.8, 11.88], [5.63, 7.57, 10.41], [4.59, 11.14, 10.8], [10.82, 12.24, 0.73], [3.33, 12.21, 7.16], [8.9, 0.37, 1.04], [8.36, 9.04, 3.03], [7.15, 10.53, 8.2], [4.0, 7.19, 1.72], [1.54, 9.17, 8.75], [1.54, 8.51, 5.02], [1.95, 2.61, 10.99], [11.18, 8.7, 2.81], [3.99, 10.6, 3.23], [1.83, 12.34, 13.39], [4.0, 8.88, 4.97], [3.54, 6.66, 11.36], [3.33, 10.4, 12.78], [2.08, 8.38, 12.32], [7.0, 12.44, 1.77], [6.62, 9.81, 10.54], [4.42, 4.73, 7.77], [1.19, 6.38, 6.28], [3.97, 4.85, 5.32], [0.21, 5.51, 8.52], [6.86, 13.02, 7.85], [4.79, 9.46, 1.15], [0.3, 8.78, 10.81], [4.51, 5.63, 13.34], [5.92, 11.85, 3.95], [3.35, 3.53, 13.12], [8.82, 7.34, 12.23], [0.48, 9.93, 6.67], [1.58, 7.62, 1.21], [5.28, 9.23, 7.09], [2.63, 4.87, 9.67], [6.96, 4.92, 13.1], [8.38, 9.79, 12.24]], "S": [[0.75, 0.87, 6.15], [5.95, 3.1, 7.89], [7.39, 10.3, 4.68], [0.61, 5.61, 1.09], [10.88, 4.71, 0.42], [8.73, 2.14, 8.79], [8.03, 6.57, 6.13], [13.41, 3.72, 11.72], [2.09, 0.63, 2.97], [12.91, 2.83, 3.22], [9.02, 12.42, 10.05], [5.42, 12.7, 0.14], [12.01, 13.19, 3.79], [10.18, 4.17, 10.48], [0.6, 12.23, 11.44], [9.07, 10.01, 7.13], [5.14, 1.76, 11.0], [12.05, 11.22, 8.77], [12.89, 3.4, 8.26], [10.68, 0.28, 7.04], [12.16, 0.7, 0.45], [10.16, 3.74, 5.99], [3.15, 0.53, 8.53], [11.73, 1.02, 10.4], [5.03, 2.54, 0.88], [7.77, 6.88, 0.73], [8.16, 4.94, 3.24], [11.49, 8.16, 0.54], [1.77, 4.62, 5.0], [7.33, 6.1, 10.87], [7.77, 1.3, 5.43], [4.95, 2.99, 4.49], [8.03, 1.47, 12.69], [9.58, 1.96, 2.49], [11.55, 6.51, 3.44], [10.46, 7.92, 9.39], [0.64, 11.16, 1.97], [11.91, 8.95, 6.32], [5.21, 12.92, 5.95]], "Si": [[2.02, 11.97, 3.43], [10.12, 0.56, 9.1], [9.36, 1.92, 6.76], [6.59, 3.05, 5.84], [12.0, 6.23, 1.39], [8.28, 4.59, 5.35], [12.05, 3.14, 10.22], [0.26, 1.05, 4.11], [10.88, 9.56, 8.09], [11.6, 1.35, 2.37], [5.94, 1.22, 12.89]]}}, "density": {"method": "The volume that VASP's r²SCAN+rVV10 gave after the learned potential's quench.", "known_error": "It was about 4% under the measured density in 32 chalcogenide glasses and films.", "g_per_cm3": 3.56}, "thermal_conductivity": {"method": "Calculated by the harmonic theory of Allen and Feldman, in r²SCAN+rVV10 without spin, by our plane-wave PAW DFT code. That relaxed the cell's atoms again at its volume, to 0.003 eV/Å, and found its force constants by perturbation theory, at 300 eV and Γ. They were interpolated to 4×4×4 wavevectors. The long-ranged forces of the Born charges are left out in this cell, and the levels there are smeared by 0.05 eV. A mode's diffusivity sums its couplings to the others by the heat flux, and we gave that sum's delta function a Gaussian's standard deviation of 0.64 meV, which is four spacings of the lower half of the modes. The modes have Bose–Einstein statistics, and the structure is frozen at every temperature. Anharmonicity, the long free paths of sound waves, any electrons' heat and a film's interfaces are left out.", "known_error": "It usually reads low, and it failed its check on changes. For about 35 chalcogenide glasses and films at room temperature, it gave a median of about 0.75 of the measured value, and 0.6 to 1.15 for eight in ten. Most bulk selenides read about 0.7, as did Ge₂Sb₂Te₅, the best-measured film, while one laboratory's films and two Te-rich glasses mostly read high. It followed the changes among bulk Ge–Ga–Se glasses, but among like tellurides it did worse than assuming none. Other temperatures are unchecked, and many such glasses soften or crystallise below 600 K.", "at_300_k_w_per_m_k": 0.256, "along_x_y_and_z_at_300_k_w_per_m_k": [0.299, 0.199, 0.268], "by_temperature_w_per_m_k": {"100 K": 0.21, "150 K": 0.235, "200 K": 0.246, "250 K": 0.252, "300 K": 0.256, "400 K": 0.259, "500 K": 0.261, "600 K": 0.262}, "notes_on_the_results": {"cautions": ["Its response to a field was very uneven, or off by over 10% by the program's estimate, so it was run again without the field."]}}, "run_times": ["r²SCAN+rVV10 relaxation, perturbation theory with a field and Allen–Feldman sums in our DFT code (100 atoms): 536 s on 16 vCPUs (AMD EPYC).", "r²SCAN+rVV10 relaxation, perturbation theory and Allen–Feldman sums in our DFT code (100 atoms): 416 s on 16 vCPUs (AMD EPYC)."]}